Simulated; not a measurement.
{"formula": "Ba2AgZn3Ge4", "space_group": "P-4m2", "property": "plasma frequency and Fermi velocity", "method": {"name": "r²SCAN", "program": "The DFT code and BoltzTraP2 26.3.1", "known_error": "In our tests on 28 metals, its plasma frequencies missed the measured ones by 13% in the median and were mostly too high, most of all in the magnets Fe and FeSn, at 1.7 and 2.6 times the measured."}, "notes": ["BoltzTraP2 interpolated the bands from 10773 irreducible k-points. The sums over the Fermi surface are at 300 K, without spin–orbit coupling. The plasma frequency is Drude's, unscreened. All electrons are taken to have one mean free path λ, which isn't calculated. Correlations that make electrons heavier are left out."], "values": {"plasma_frequency_eV": 3.8, "rms_fermi_velocity_1e5_m_per_s": 6.6, "resistivity_times_mean_free_path_1e-16_ohm_m2": 23.9, "lowest_plasma_frequency_eV": 3.07, "highest_plasma_frequency_eV": 4.12, "resistivity_times_mean_free_path_along_best_axis_1e-16_ohm_m2": 20.3, "resistivity_times_mean_free_path_along_worst_axis_1e-16_ohm_m2": 37.1}, "structure": {"cell": {"a": 4.528, "c": 10.73}, "sites": [["Ba", "2g", 0, 0.5, 0.2506], ["Ag", "1a", 0, 0, 0], ["Zn", "1b", 0.5, 0.5, 0], ["Zn", "2g", 0, 0.5, 0.6279], ["Ge", "1c", 0.5, 0.5, 0.5], ["Ge", "1d", 0, 0, 0.5], ["Ge", "2g", 0, 0.5, 0.8685]], "relaxed_in": "r²SCAN", "starting_structure": "a calculated one from the Alexandria database"}, "ground_state": {"method": "r²SCAN", "program": "dft", "energy_above_hull_meV_per_atom": 34, "magnetic_order": "none"}, "notes_on_the_results": {"notes": ["The plasma frequency is 4.12 eV in the ab plane and 3.07 along c, with a root mean square of 3.80. On their own k-mesh, these sums have 0.28 states per eV and atom at the Fermi level.", "The resistivity times λ is 20.3 × 10⁻¹⁶ Ω m² in the ab plane and 37.1 along c, with a harmonic mean of 23.9."]}, "run_times": {"this_property": ["r²SCAN single point with band energies (10 atoms, 196 k-points, bands at 42 k-points): 26 s on 4 vCPUs (AMD EPYC).", "r²SCAN single point with band energies, 18 runs (10 atoms, 196 k-points): from 13 s (bands at 105 k-points) to 83 s (bands at 1,984 k-points) on 16 vCPUs (AMD EPYC), summing to 15 min.", "BoltzTraP2, band interpolation and Boltzmann transport, 5 runs (10 atoms, 6 bands): from 5 s (105 irreducible k-points) to 20 s (1,507 irreducible k-points) on 4 vCPUs (Intel Xeon), summing to 48 s.", "BoltzTraP2, band interpolation and Boltzmann transport, 2 runs (10 atoms, 6 bands): 72 s (3,969 irreducible k-points) and 11 min (10,773 irreducible k-points) on 32 vCPUs.", "Together these used 11 vCPU-hours."]}}